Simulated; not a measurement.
{"formula": "YMg3Pd12", "space_group": "P4/mmm", "property": "orbital make-up of the electronic states", "method": {"name": "r²SCAN, with Löwdin's projections of the states", "program": "our DFT code", "known_error": "In our tests on 61 crystals, our DFT code and VASP agreed within 0.05 eV on a centre and 1 point on a share nine times in ten, but another choice of orbitals often changes a share by 10 to 60% of itself, and typically moves a centre by 0.1 eV, or by 0.3 for an early metal's d and 0.7 for a metal's p."}, "notes": ["Our DFT code projects the states on free atoms' orbitals, made orthogonal by Löwdin's method, and our own script averages over energy, so counts and shares are approximate.", "A shell's centre is the mean energy of the middle 80% of its filled states, over all its element's atoms, and its marks are the means around their 10% and 90% points. Its count includes its share of the bonds, so a formally empty shell has one too.", "Energies are from the Fermi level, and states are counted down to −12 eV, or −17 for Y 4d. A shell may have gaps between its marks, so its centre is a mean and needn't be a level. Weight in a distant band can pull a mark far out, and the centre too.", "Densities of states are of both spins, and are converged to about 5%, except beside narrow peaks and in dips. Those at the Fermi level are averaged over about 0.1 eV, so beside a steep edge they take in its tail.", "The rest of the states lies in shells that aren't named, such as most elements' outer s, or in no orbital, as between the atoms. Most metals' empty p shells aren't projected on, so their neighbours' counts and shares take in part of that weight.", "The d shell of Y is wide enough to take in part of the neighbours' states, so its weight in the filled states and at the Fermi level can be too high."], "values": {"filled_shells": {"Y 4d": {"electrons_per_atom": 2.0, "centre_eV": -2.83, "lower_mark_eV": -4.5, "upper_mark_eV": -0.7}, "Pd 4d": {"electrons_per_atom": 9.4, "centre_eV": -2.55, "lower_mark_eV": -4.2, "upper_mark_eV": -0.8}}, "states_at_the_fermi_level_per_eV_per_atom": 0.81, "mean_states_per_eV_per_atom_in_ranges_from_the_fermi_level": {"−1.5 to 0 eV": 1.27, "−0.3 to 0 eV": 1.05, "0 to 0.3 eV": 0.61, "0 to 1.5 eV": 0.27}, "shares_at_the_fermi_level_percent": {"Pd 4d": 76, "Y 4d": 4, "the rest": 20}, "states_at_the_fermi_level_per_eV_per_atom_of_its_element": {"Y 4d": 0.46, "Pd 4d": 0.83}}, "structure": {"cell": {"a": 4.006, "c": 15.666}, "sites": [["Y", "1a", 0, 0, 0], ["Mg", "1b", 0, 0, 0.5], ["Mg", "2g", 0, 0, 0.2566], ["Pd", "1c", 0.5, 0.5, 0], ["Pd", "1d", 0.5, 0.5, 0.5], ["Pd", "2h", 0.5, 0.5, 0.2565], ["Pd", "4i", 0, 0.5, 0.1342], ["Pd", "4i", 0, 0.5, 0.3785]], "relaxed_in": "r²SCAN", "starting_structure": "a calculated one from the Alexandria database"}, "ground_state": {"method": "r²SCAN", "program": "our DFT code", "energy_above_hull_meV_per_atom": 15, "magnetic_order": "none"}, "notes_on_the_results": {"notes": ["Within 1.5 eV of the Fermi level the density of states, per eV and atom and averaged over about 0.1 eV, is highest (2.42) at the lower end of that range. Within 1.5 eV of the Fermi level it is lowest (0.12) at +1.35 eV."]}, "run_times": {"this_property": ["Our DFT code, r²SCAN single point with density of states (16 atoms, 243 k-points, 1,280-point k-mesh for the density of states): 52 s on 16 vCPUs (Intel Xeon)."]}}